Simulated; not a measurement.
{"formula": "SrCoNiSi2", "space_group": "I-4m2", "property": "plasma frequency and Fermi velocity", "method": {"name": "r²SCAN", "program": "The DFT code and BoltzTraP2 26.3.1", "known_error": "In our tests on 28 metals, its plasma frequencies missed the measured ones by 13% in the median and were mostly too high, most of all in the magnets Fe and FeSn, at 1.7 and 2.6 times the measured."}, "notes": ["BoltzTraP2 interpolated the bands from 315 irreducible k-points. The sums over the Fermi surface are at 300 K, without spin–orbit coupling. The plasma frequency is Drude's, unscreened. All electrons are taken to have one mean free path λ, which isn't calculated. Correlations that make electrons heavier are left out.", "These are the figures of the magnetic order that is given, and can change much with that order.", "The remaining notes are on the crystal's structure and ground state.", "r²SCAN puts the magnetic metals Cr, Fe and Co too low in energy beside many of their compounds, so one that has been made can seem unstable, most of all where that element is among its competing phases.", "r²SCAN can give a metal moments that are too large, or that the real one lacks, and can choose the wrong order."], "values": {"plasma_frequency_eV": 4.24, "rms_fermi_velocity_1e5_m_per_s": 5.28, "resistivity_times_mean_free_path_1e-16_ohm_m2": 15.1, "lowest_plasma_frequency_eV": 3.49, "highest_plasma_frequency_eV": 4.57, "resistivity_times_mean_free_path_along_best_axis_1e-16_ohm_m2": 13.2, "resistivity_times_mean_free_path_along_worst_axis_1e-16_ohm_m2": 21.1}, "structure": {"cell": {"a": 4.015, "c": 10.377}, "sites": [["Sr", "2a", 0, 0, 0], ["Co", "2c", 0, 0.5, 0.25], ["Ni", "2d", 0, 0.5, 0.75], ["Si", "4e", 0, 0, 0.3545]], "relaxed_in": "r²SCAN", "starting_structure": "a calculated one from the Alexandria database"}, "ground_state": {"method": "r²SCAN", "program": "dft", "energy_above_hull_meV_per_atom": 15, "magnetic_order": "antiferromagnetic"}, "notes_on_the_results": {"notes": ["The plasma frequency is 4.57 eV in the ab plane and 3.49 along c, with a root mean square of 4.24. On their own k-mesh, these sums have 0.41 states per eV and atom at the Fermi level.", "The resistivity times λ is 13.2 × 10⁻¹⁶ Ω m² in the ab plane and 21.1 along c, with a harmonic mean of 15.1."]}, "run_times": {"this_property": ["r²SCAN single point with band energies, 5 runs (10 atoms, 576 k-points, spin-polarised): from 16 s (bands at 56 k-points) to 50 s (bands at 320 k-points) on 16 vCPUs (AMD EPYC), summing to 2.9 min.", "BoltzTraP2, band interpolation and Boltzmann transport, 3 runs (10 atoms, 14 bands): from 7 s (135 irreducible k-points) to 9 s (315 irreducible k-points) on 4 vCPUs (Intel Xeon), summing to 25 s.", "Together these used 48 vCPU-minutes."]}}